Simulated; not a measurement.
{"title": "Selective deposition: NiCp₂ [bis(cyclopentadienyl)nickel] on a layer of the inhibitor aniline on bare Ru(0001)", "layer": {"each_molecule_binds_by": "aniline → C₆H₆N* + ½ H₂", "molecules_in_the_full_cell": 3, "molecules_per_nm2": 1.9, "note": "The layer is taken as given here, whether or not it would form and last at a process's temperature."}, "notation": "A star marks what is bound to the surface, and an inhibitor's group is written as its formula in square brackets.", "series": [{"series": "Selective deposition: NiCp₂ [bis(cyclopentadienyl)nickel] on a layer of aniline on each surface", "what_changes": "the surface"}, {"series": "Selective deposition: each precursor on a layer of aniline on bare Ru(0001)", "what_changes": "the precursor"}, {"series": "Selective deposition: NiCp₂ [bis(cyclopentadienyl)nickel] on a layer of each inhibitor on bare Ru(0001)", "what_changes": "the inhibitor"}], "method": {"slab": "The slab was cut from the bulk crystal, with 4 atomic layers. The lowest 2 are held at the bulk's places. Its pattern was then repeated in a wider cell. Learned potentials proposed the layer's packing. For this record DFT relaxed all but the 50 held atoms of the slab's 139 (Ru₁₀₀C₁₈H₁₈N₃), in a periodic cell of 13.49 by 13.49 Å at 120° (1.57 nm²) that is 27.5 Å high. Those atoms and that height are the full layer's.", "dft": "Plane-wave PAW DFT, with a cutoff of 510 eV (around which the plane waves fade out), a 2×2 mesh of k-points shifted from Γ by 0.5 and 0.5 of a step, Gaussian smearing of 0.2 eV and a dipole correction. Each gas is one molecule in a box, at the same cutoff. Structures were converged on r²SCAN+rVV10's own forces, to 0.05 eV/Å, or at worst 0.1, unless a doubt says otherwise, by our optimiser, in which a learned potential only chooses the next point. Each energy is then a single point with a search for lower electronic states, magnetic ones included. The values in optB88-vdW and rev-vdW-DF2 are such single points on r²SCAN+rVV10's structures, and not those methods' own minima or saddles.", "search": "The structures were proposed by the potential PET-MAD (PET-MAD-S 1.6, learned from r²SCAN without spin), with D3(BJ) added. For binding, the whole precursor was dropped on the layer from up to 32 starts, and the lowest were briefly annealed with the layer. A reaction's own start counts as bound too, unless the potential's way in to it has a hump that would hinder it. A lower start behind such a hump is noted, or listed as a reaction if it binds by over 1.8 eV. Each search's energies count from the lowest, in DFT, of a few forms of the layer alone, among them any lower one that it had itself made. These reactions were searched, unless a note says otherwise: the sort that is fastest on the clean face and up to two others, at the roomiest places that the layer leaves, and the likeliest of a few sorts of attack on the inhibitor. For each, the precursor was lowered into the layer from up to 32 starts, held with its bonds half made, and annealed. The lowest structures were climbed to saddles, or scanned along those bonds. Where the top was low, the precursor was also drawn back out by stages, to look for a higher point on its way in. DFT then converged the best path's top and its products, but didn't follow the path between them. A saddle has a negative curvature in DFT along the reacting bonds, and may have soft unstable motions besides. Where none was reached, the top is a structure that springs held, without the springs' energy, which can lie above or below the true saddle. Where the way in has a top too, the values are for the one whose free energy at 500 K is estimated to be higher, and each rate takes whichever is higher by its own method and temperature. A second learned potential also annealed some of the best structures, and its structure is used where DFT found that clearly lower. A lower pose or path, or another reaction altogether, may exist.", "states": "All of these are r²SCAN+rVV10's, unless a key names another method. An atom's number is its place in the cell, and a bonded neighbour is any atom within about 1.3 times the sum of the covalent radii, which at a saddle can be a mere contact. Energies count from the surface before the step, with any arriving gas far away. Atoms' moments are Hirshfeld's. The dipole is the whole cell's, and is positive where its positive end is on top. The room above a site is the mean distance to the inhibitors' nearest heavy atom from points 1.5, 3 and 4.5 Å above it, each counted up to 6 Å. Positions are those of the precursor and the atoms that hold it, with the vacuum along +z.", "rates": "Rates are by transition-state theory, from each named method's energies on r²SCAN+rVV10's structures, with a value for each temperature. The spread is the range of the methods' logarithms. rev-vdW-DF2 and optB88-vdW are close kin, so their agreement shows little. Gases are ideal, with their translation, rigid rotation, symmetry number and spin. Estimated vibrations come from a rule of ours, which turns a gas's rigid motions into soft vibrations and is fitted to calculated ones, so their prefactors are only typical ones. On 919 calculated states, most of them outside that fit, it misses the free energy's thermal part by 12% on average (about 13-fold in a rate at 280 °C), and by far more with bulky ligands, so it's shifted to match a like calculated state where there is one. For a bulky precursor that is bonded or reacting on an insulator's layer, that shift instead comes from fits of ours to how tightly its structure is held, made on about 4,000 calculated states. With each face left out in turn, they miss those states' thermal part by 5% on average (about threefold in a rate at 250 °C). They're less sure in the most crowded states, and at a top that is no saddle. On a conductor's layer the same fits are used, and are less sure, since they were made on insulators. They're corrected there by half of their mean miss on the clean face, for that precursor or else for others. Every site is taken to cover 0.2 nm², to match the calculated one, to ignore its neighbours and to trap each molecule that strikes it while it's empty. Desorption follows from that by detailed balance. “At once” marks a constant over kT/h, about 10¹³ s⁻¹, where this theory fails and no spread is given. A reaction's rate is how fast an unreacted site is converted for good, if that were its only reaction. A product can fall back until its by-product leaves, or until a further step uses it up, which is assumed to take a second. Only the time that a site spends unreacted is counted, so a rate can exceed that step's. An H atom that splits off an arriving molecule on a metal is assumed not to return. The rate includes the wait for a molecule, so it can't exceed the collisions, and methods that all reach that limit may still differ on the barrier. Tunnelling, other conformers and a weakly bound molecule's free gliding are left out, so the spread isn't the whole error. These are single steps on an ideal face, and not rates of growth."}, "known_errors": ["This method's transition states missed our check against measurements: r²SCAN+rVV10 put 18 of 19, mostly of small molecules on silicon and metals, lower against the gas than experiments do, and was off by 0.38 eV on average (76% of their mean size, or 3.7 decades in a rate at 250 °C), and rev-vdW-DF2 by 0.30 eV (59%). A second check judged r²SCAN+rVV10's mean errors by pass marks that we fixed beforehand. Its measurements are mostly of small molecules, and its desorptions mostly of weakly bound ones, near 200 K. The 55 free-energy barriers to desorption from metals were 22% off, mostly too high, which passes, but is no better than guessing one value for all (rev-vdW-DF2 was 30% off, mostly too low, and misses). Without Au and Ag r²SCAN+rVV10's error is 32%, which would miss. The 31 on bare oxides and graphite were 18% off, which passes (rev-vdW-DF2 was 29% off, and misses). The 20 prefactors of desorption were 1.5 decades off, mostly too high, which only just passes, but is no better than guessing one value for all. The 16 free-energy barriers to a first reaction on metals were 26% off, mostly too low, which misses (rev-vdW-DF2 was 26% off, mostly too low, and misses). The 14 free-energy barriers to a layer's decomposition on metals were 51% off, mostly too high, which misses, and is no better than guessing one value for all (rev-vdW-DF2 was 50% off, and misses). The worst was four times too high, in a perfect layer that left its fragments no free site, and 3 more layers gave no value. The 10 chances that a precursor reacts at a collision were 4.2 decades off, too high in 8, which misses, and is no better than guessing one value for all (rev-vdW-DF2 was 4.0 decades off, too high in 8, and misses). About half of those references are our estimates from the dose that saturates a face, whereas the calculation is for its best site. The 12 chances that H₂ or CH₄ reacts at a collision with a metal were 1.6 decades off, too high in 12, which passes (rev-vdW-DF2 was 1.0 decades off, too high in 10, and passes). The 43 full layers' densities were 27% off, which misses. On metals the outcome was right for 42 of 43 molecules that react on heating, and 18 of 27 that leave whole, which misses. Another 5 of its slowest cases hadn't ended. No rate was checked for a precursor of Mo, Ru or Hf, on a native oxide, or for any precursor on a layer.", "The layer is one packing in a small periodic cell, on an ideal slab, and a missing molecule repeats in every cell. A real layer has a range of gaps, and boundaries and dirt, and can spread aside to make room. A co-reactant can also change it, as by hydrolysing a silane's remaining ligands. So these numbers don't say whether a real film grows. No barrier in a layer has been checked against a measurement.", "Forty cases on layers were searched again, from another seed and with twice the effort. In r²SCAN+rVV10, 76 bound states moved by 0.06 eV on average (5% of the binding), and three were lower by 0.2 to 0.9 eV. 126 reactions' tops moved by 0.15 eV (13% of their mean distance from the gas's level): 12 were lower by 0.2 to 1.3 eV, and 14 higher by 0.2 to 1.0. So the fastest rate at 250 °C moved over a hundredfold on 17 of 75 faces. Both searches share their potentials and their rules for sites, and can miss the same path.", "Outside the rates, energies are electronic ones, extrapolated to no smearing, with no zero-point, thermal or entropy terms and no spin–orbit coupling. They hold for this slab and coverage, and the slab's size wasn't varied for this case.", "These are calculated steps on ideal slabs, and no forecast of whether or where a film grows, even where the methods agree. A rule that we built on such steps called 22 of 50 published cases of selective deposition rightly (44%), where always saying “no selectivity” gets 25."], "on_the_full_layer": {"the_layer_alone": {"room_above_the_roomiest_site_Å": 3.2, "work_function_eV": 3.72, "dipole_e_Å": 1.22}, "binding": {"value": {"quantity": "adsorption energy of the whole precursor, which is negative where it binds", "eV": {"r²SCAN+rVV10": -0.89, "optB88-vdW": -0.95, "rev-vdW-DF2": -0.75}, "agreement": "The slab's 3 methods with dispersion agree on the sign, and span 0.20 eV, or 22% of r²SCAN+rVV10's value."}, "held_by": "no bond or hydrogen bond, going by distances", "shortest_distances_Å": {"its H to the face's Ru": 2.75}, "height_of_its_Ni_above_the_undisturbed_layer's_highest_heavy_atom_Å": 2.7, "bader_charge_of_the_bound_molecule_e": -0.04}, "reactions": [{"sort": "scission of one of its C–H bonds", "equation": "NiCp₂ → C₁₀H₉Ni* + H*, by C–H scission"}], "not_searched": ["No further reaction was searched, since in the learned potential the precursor reacts freely with the face itself."], "rates": {"celsius": [150, 250, 350], "gas_pressure_Pa": 10, "log10_collisions_with_a_site_per_second": [4.3, 4.2, 4.2], "the_whole_molecule": {"vibrations": "estimated", "entropy_of_adsorption_J_per_mol_K_at_250_C_and_1_bar": -166, "desorption": {"log10_prefactor_per_second_at_250_C": 16.7, "arrhenius_activation_energy_eV_at_250_C": {"r²SCAN+rVV10": 0.78, "rev-vdW-DF2": 0.63, "optB88-vdW": 0.84}, "log10_rate_constant_per_second": {"r²SCAN+rVV10": [7.3, 9.2, 10.3], "rev-vdW-DF2": [9.1, 10.6, 11.6], "optB88-vdW": [6.7, 8.6, 9.9], "spread": [2.4, 2.0, 1.7]}}, "log10_share_of_sites_taken_if_it_did_not_react": {"r²SCAN+rVV10": [-3.1, -4.9, -6.2], "rev-vdW-DF2": [-4.9, -6.4, -7.4], "optB88-vdW": [-2.4, -4.4, -5.7], "spread": [2.5, 2.0, 1.7]}}, "reactions": [{"equation": "NiCp₂ → C₁₀H₉Ni* + H*, by C–H scission"}]}}, "on_the_layer_with_one_molecule_missing": {"the_layer_alone": {"room_above_the_roomiest_site_Å": 4.9, "work_function_eV": 4.07, "dipole_e_Å": 0.94}, "binding": {"value": {"quantity": "adsorption energy of the whole precursor, which is negative where it binds", "eV": {"r²SCAN+rVV10": -3.29, "optB88-vdW": -2.97, "rev-vdW-DF2": -3.22}, "agreement": "The slab's 3 methods with dispersion agree on the sign, and span 0.32 eV, or 10% of r²SCAN+rVV10's value."}, "held_by": "bonding of its Ni to the face's Ru and bonding of its C to the face's Ru", "shortest_distances_Å": {"its C to the face's Ru": 2.18, "its Ni to the face's Ru": 2.37}, "height_of_its_Ni_above_the_undisturbed_layer's_highest_heavy_atom_Å": -0.3, "bader_charge_of_the_bound_molecule_e": -0.84}, "reactions": [{"sort": "scission of one of its C–H bonds", "equation": "NiCp₂ → C₁₀H₉Ni* + H*, by C–H scission", "outcome": "DFT converged a saddle, which in the learned potential leads from the whole precursor to the products.", "values": [{"quantity": "energy of the saddle, from the layer and the gas apart", "eV": {"r²SCAN+rVV10": -2.93, "optB88-vdW": -2.62, "rev-vdW-DF2": -2.89}, "agreement": "The slab's 3 methods with dispersion agree on the sign, and span 0.31 eV, or 11% of r²SCAN+rVV10's value."}, {"quantity": "barrier, from the bound precursor to the saddle", "eV": {"r²SCAN+rVV10": 0.36, "optB88-vdW": 0.34, "rev-vdW-DF2": 0.33}, "agreement": "The slab's 3 methods with dispersion span 0.03 eV, or 8% of r²SCAN+rVV10's value."}, {"quantity": "that top less the same reaction's on the clean face, each from its own reactants apart, in its own cell and at its own best site, which needn't be the same one", "eV": {"r²SCAN+rVV10": 0.81, "optB88-vdW": 0.61, "rev-vdW-DF2": 0.75}, "agreement": "The slab's 3 methods with dispersion agree on the sign, and span 0.20 eV, or 25% of r²SCAN+rVV10's value."}, {"quantity": "reaction energy with all the products on the surface, from the layer and the gas apart", "eV": {"r²SCAN+rVV10": -3.61, "optB88-vdW": -3.27, "rev-vdW-DF2": -3.53}, "agreement": "The slab's 3 methods with dispersion agree on the sign, and span 0.34 eV, or 9% of r²SCAN+rVV10's value."}], "states": [{"state": "the reaction's top", "energy_eV": -2.93, "lengths_Å": {"C142–H147": 1.57, "H147–Ru97": 1.66, "C142–Ru97": 2.05}, "height_of_its_Ni_above_the_undisturbed_layer's_highest_heavy_atom_Å": -0.3, "bonded_neighbours_Å": {"Ru97": "H147 1.66, C142 2.05, 9 Ru at 2.64 to 2.75", "C142": "C138 1.44, C141 1.47, Ru97 2.05, Ru76 2.30, Ru77 2.53", "H147": "Ru97 1.66"}, "bader_charges_e": {"Ru97": 0.1, "C142": -0.26, "H147": -0.05}, "work_function_eV": 3.57, "dipole_e_Å": 1.35}, {"state": "the products on the surface", "energy_eV": -3.61, "lengths_Å": {"C142–H147": 2.67, "H147–Ru97": 1.88, "C142–Ru97": 2.04}, "height_of_its_Ni_above_the_undisturbed_layer's_highest_heavy_atom_Å": -0.3, "bonded_neighbours_Å": {"Ru97": "H147 1.88, C142 2.04, 9 Ru at 2.63 to 2.72", "C142": "C138 1.44, C141 1.47, Ru97 2.04, Ru76 2.27", "H147": "Ru97 1.88, Ru98 1.88, Ru93 1.89"}, "bader_charges_e": {"Ru97": 0.22, "C142": -0.29, "H147": -0.28}, "work_function_eV": 3.6, "dipole_e_Å": 1.32}], "positions_Å": {"the reaction's top": "Ru76 5.45 12.46 12.41; Ru77 2.72 12.50 12.34; Ru81 3.98 14.79 12.29; Ru85 6.82 14.77 12.28; Ru89 8.06 17.08 12.33; Ru90 5.34 17.13 12.41; Ru94 6.77 19.46 12.33; Ru97 4.00 10.13 12.43; Ni127 5.50 14.44 14.22; C128 5.23 17.31 14.67; C129 6.46 17.91 14.20; C130 7.57 16.98 14.46; C131 6.97 15.82 15.14; C132 5.58 16.07 15.37; H133 4.36 17.88 14.94; H134 6.63 19.02 14.32; H135 8.49 17.37 14.90; H136 7.57 15.13 15.72; H137 5.03 15.74 16.24; C138 5.49 11.78 14.62; C139 5.25 12.92 15.49; C140 3.91 13.33 15.31; C141 3.21 12.34 14.48; C142 4.23 11.38 14.03; H143 6.34 11.11 14.74; H144 5.89 13.19 16.33; H145 3.38 14.02 15.95; H146 2.26 11.97 14.87; H147 3.63 9.93 14.04"}, "notes_on_the_results": {"doubts": ["Its own way in had a hump, which isn't counted, since in the learned potential another pose gets to the face more easily. No path between the two was searched."]}}, {"sort": "scission of its Ni–C₅H₅ bond", "equation": "NiCp₂ → Ni(C₅H₅)* + C₅H₅*"}, {"sort": "an attack at the inhibitor's own N–H", "equation": "[C₆H₅N]H* + NiCp₂ → [C₆H₅N]Ni(C₅H₅)* + CpH", "outcome": "DFT converged a saddle, which in the learned potential leads from the whole precursor to the products.", "values": [{"quantity": "energy of the saddle, from the layer and the gas apart", "eV": {"r²SCAN+rVV10": -0.74, "optB88-vdW": -0.79, "rev-vdW-DF2": -0.86}, "agreement": "The slab's 3 methods with dispersion agree on the sign, and span 0.12 eV, or 16% of r²SCAN+rVV10's value."}, {"quantity": "barrier, from the bound precursor to the saddle", "eV": {"r²SCAN+rVV10": 2.55, "optB88-vdW": 2.17, "rev-vdW-DF2": 2.35}, "agreement": "The slab's 3 methods with dispersion span 0.38 eV, or 15% of r²SCAN+rVV10's value."}, {"quantity": "reaction energy with all the products on the surface, from the layer and the gas apart", "eV": {"r²SCAN+rVV10": -1.3, "optB88-vdW": -1.39, "rev-vdW-DF2": -1.42}, "agreement": "The slab's 3 methods with dispersion agree on the sign, and span 0.12 eV, or 9% of r²SCAN+rVV10's value."}, {"quantity": "reaction energy with its last product in the gas, from the layer and the gas apart", "eV": {"r²SCAN+rVV10": -1.01, "optB88-vdW": -1.33, "rev-vdW-DF2": -1.29}, "agreement": "The slab's 3 methods with dispersion agree on the sign, and span 0.32 eV, or 32% of r²SCAN+rVV10's value."}], "notes": ["In optB88-vdW the atoms' moments differ much from r²SCAN+rVV10's in the reaction's top.", "In rev-vdW-DF2 the atoms' moments differ much from r²SCAN+rVV10's in the reaction's top."], "states": [{"state": "the reaction's top", "energy_eV": -0.74, "lengths_Å": {"H108–C128": 1.31, "Ni127–N101": 1.92, "N101–H108": 1.41, "Ni127–C128": 3.03, "Ni127–C129": 2.26, "Ni127–C130": 2.28, "Ni127–C131": 3.2, "Ni127–C132": 3.57}, "height_of_its_Ni_above_the_undisturbed_layer's_highest_heavy_atom_Å": -0.1, "bonded_neighbours_Å": {"N101": "C102 1.36, Ni127 1.92, Ru78 2.03", "H108": "C128 1.31", "Ni127": "N101 1.92, C139 2.06, C129 2.26, C130 2.28, Ru98 2.47, Ru77 2.63, Ru78 2.77", "C128": "H133 1.09, H108 1.31, C129 1.45, C132 1.48"}, "bader_charges_e": {"N101": -1.11, "H108": 0.3, "Ni127": 0.58, "C128": -0.14}, "moments_muB": {"cell": 0.87, "N101": 0.03, "H108": 0.0, "Ni127": 0.71, "C128": 0.0}, "work_function_eV": 4.2, "dipole_e_Å": 0.83}, {"state": "the products on the surface", "energy_eV": -1.3, "lengths_Å": {"H108–C128": 1.09, "Ni127–N101": 1.82, "N101–H108": 2.33, "Ni127–C128": 3.03, "Ni127–C129": 2.06, "Ni127–C130": 2.32, "Ni127–C131": 3.23, "Ni127–C132": 3.54}, "height_of_its_Ni_above_the_undisturbed_layer's_highest_heavy_atom_Å": -0.1, "bonded_neighbours_Å": {"N101": "C102 1.35, Ni127 1.82, Ru78 1.97", "H108": "C128 1.09", "Ni127": "N101 1.82, C139 2.04, C129 2.06, C130 2.32, Ru98 2.53, Ru77 2.62, Ru78 2.62", "C128": "H108 1.09, H133 1.10, C129 1.51, C132 1.53"}, "bader_charges_e": {"N101": -1.05, "H108": 0.04, "Ni127": 0.57, "C128": 0.04}, "work_function_eV": 4.17, "dipole_e_Å": 0.85}, {"state": "the surface without what leaves", "energy_eV": -1.01, "lengths_Å": {"Ni127–N101": 1.86}, "height_of_its_Ni_above_the_undisturbed_layer's_highest_heavy_atom_Å": 0.0, "bonded_neighbours_Å": {"N101": "C102 1.35, Ni127 1.86, Ru78 1.99", "Ni127": "N101 1.86, C140 2.10, C139 2.11, C138 2.11, C141 2.15, C142 2.16, Ru98 2.59, Ru77 2.61, Ru78 2.76"}, "bader_charges_e": {"N101": -1.09, "Ni127": 0.54}, "work_function_eV": 3.85, "dipole_e_Å": 1.13}], "notes_on_the_results": {"doubts": ["Its own way in had a hump, which isn't counted, since in the learned potential another pose gets to the face more easily. No path between the two was searched."]}}], "rates": {"celsius": [150, 250, 350], "gas_pressure_Pa": 10, "log10_collisions_with_a_site_per_second": [4.3, 4.2, 4.2], "the_whole_molecule": {"vibrations": "estimated", "entropy_of_adsorption_J_per_mol_K_at_250_C_and_1_bar": -226, "desorption": {"log10_prefactor_per_second_at_250_C": 19.8, "arrhenius_activation_energy_eV_at_250_C": {"r²SCAN+rVV10": 3.27, "rev-vdW-DF2": 3.2, "optB88-vdW": 2.94}, "log10_rate_constant_per_second": {"r²SCAN+rVV10": [-19.2, -11.7, -6.6], "rev-vdW-DF2": [-18.3, -11.0, -6.0], "optB88-vdW": [-15.3, -8.5, -4.0], "spread": [3.9, 3.2, 2.6]}}, "log10_share_of_sites_taken_if_it_did_not_react": {"r²SCAN+rVV10": [0.0, 0.0, 0.0], "rev-vdW-DF2": [0.0, 0.0, 0.0], "optB88-vdW": [0.0, 0.0, 0.0], "spread": [0.0, 0.0, 0.0]}}, "reactions": [{"equation": "NiCp₂ → C₁₀H₉Ni* + H*, by C–H scission", "note": "By r²SCAN+rVV10 at 350 °C its H could return within a second, so its rate holds only if that H is carried off.", "vibrations": "estimated", "over_its_transition_state_from_the_bound_molecule": {"log10_prefactor_per_second_at_250_C": 13.0, "arrhenius_activation_energy_eV_at_250_C": {"r²SCAN+rVV10": 0.24, "rev-vdW-DF2": 0.21, "optB88-vdW": 0.22}, "log10_rate_constant_per_second": {"r²SCAN+rVV10": [10.1, 10.6, 11.0], "rev-vdW-DF2": [10.5, 11.0, 11.3], "optB88-vdW": [10.3, 10.8, 11.2], "spread": [0.4, 0.4, 0.3]}}, "log10_reverse_rate_constant_per_second": {"r²SCAN+rVV10": [5.0, 6.5, 7.5], "rev-vdW-DF2": [5.5, 6.8, 7.8], "optB88-vdW": [5.4, 6.8, 7.8], "spread": [0.5, 0.3, 0.3]}, "log10_chance_that_a_colliding_molecule_reacts_before_it_leaves": {"r²SCAN+rVV10": [0.0, 0.0, 0.0], "rev-vdW-DF2": [0.0, 0.0, 0.0], "optB88-vdW": [0.0, 0.0, 0.0], "spread": [0.0, 0.0, 0.0]}, "log10_rate_per_site_per_second_if_it_were_the_only_reaction": {"r²SCAN+rVV10": [4.3, 4.2, 4.2], "rev-vdW-DF2": [4.3, 4.2, 4.2], "optB88-vdW": [4.3, 4.2, 4.2], "spread": [0.0, 0.0, 0.0]}}, {"equation": "NiCp₂ → Ni(C₅H₅)* + C₅H₅*"}, {"equation": "[C₆H₅N]H* + NiCp₂ → [C₆H₅N]Ni(C₅H₅)* + CpH, where the inhibitor's group is in square brackets", "vibrations": "estimated", "over_its_transition_state_from_the_bound_molecule": {"log10_prefactor_per_second_at_250_C": 14.5, "log10_rate_constant_per_second": {"r²SCAN+rVV10": [-14.1, -8.7, -4.9], "rev-vdW-DF2": [-11.8, -6.8, -3.4], "optB88-vdW": [-9.6, -5.0, -1.9], "spread": [4.5, 3.7, 3.0]}}, "log10_rate_per_site_per_second_if_it_were_the_only_reaction": {"r²SCAN+rVV10": [-14.1, -8.7, -4.9], "rev-vdW-DF2": [-11.8, -6.8, -3.4], "optB88-vdW": [-9.6, -5.0, -1.9], "spread": [4.5, 3.7, 3.0]}}]}}, "run_times": ["annealing of the layer with the learned potential PET-MAD and D3(BJ), 2 runs (126 to 139 atoms): 431 to 497 s each on 16 vCPUs (AMD EPYC).", "search for the precursor's poses on the layer with the learned potential PET-MAD and D3(BJ), 2 runs (147 to 160 atoms): 848 to 891 s each on 16 vCPUs (AMD EPYC).", "search for the precursor's reaction in the layer with the learned potential PET-MAD and D3(BJ), 4 runs (147 to 160 atoms): 2,129 to 3,664 s each on 16 vCPUs (AMD EPYC, Intel Xeon).", "r²SCAN+rVV10 relaxation of a molecule in the DFT code, with the learned potential PET-MAD choosing the steps (21 atoms): 54 s on 16 vCPUs (AMD EPYC).", "r²SCAN+rVV10 single point of a molecule in the DFT code, with a search for lower electronic states (21 atoms): 29 s on 16 vCPUs (AMD EPYC).", "r²SCAN+rVV10 relaxation, with the learned potential PET-MAD choosing the steps, 11 runs (136 to 160 atoms): 643 to 3,474 s each on 32 vCPUs (AMD EPYC, Intel Xeon).", "anneals by molecular dynamics, and relaxations with a learned potential, and not DFT, 7 runs (147 to 160 atoms): 151 to 197 s each on one shared H100.", "r²SCAN+rVV10 single point, with a search for lower electronic states, 13 runs (136 to 160 atoms): 405 to 1,934 s each on 32 vCPUs (AMD EPYC, Intel Xeon).", "r²SCAN+rVV10 relaxation, with the learned potential PET-MAD choosing the steps, 2 runs (126 to 139 atoms): 83 to 106 s each on 16 vCPUs (AMD EPYC).", "r²SCAN+rVV10 single point, with a search for lower electronic states, 2 runs (126 to 139 atoms): 2,013 to 2,257 s each on 16 vCPUs (AMD EPYC).", "r²SCAN+rVV10 held relaxation, with the learned potential PET-MAD choosing the steps (160 atoms): 871 s on 32 vCPUs (AMD EPYC).", "r²SCAN+rVV10 search for a saddle in the DFT code, with the learned potential PET-MAD choosing the steps, 7 runs (147 to 160 atoms): 688 to 10,373 s each on 32 vCPUs (AMD EPYC, Intel Xeon).", "rev-vdW-DF2 single point, with a search for lower electronic states, 12 runs (126 to 160 atoms): 664 to 1,941 s each on 16 vCPUs (AMD EPYC, Intel Xeon).", "optB88-vdW single point, with a search for lower electronic states, 12 runs (126 to 160 atoms): 656 to 2,404 s each on 16 vCPUs (AMD EPYC, Intel Xeon).", "rev-vdW-DF2 single point of a molecule in the DFT code, with a search for lower electronic states (21 atoms): 25 s on 16 vCPUs (AMD EPYC).", "optB88-vdW single point of a molecule in the DFT code, with a search for lower electronic states (21 atoms): 25 s on 16 vCPUs (AMD EPYC).", "rev-vdW-DF2 single point, with a search for lower electronic states, 3 runs (147 to 160 atoms): 319 to 724 s each on 32 vCPUs (AMD EPYC, Intel Xeon).", "optB88-vdW single point, with a search for lower electronic states, 3 runs (147 to 160 atoms): 269 to 840 s each on 32 vCPUs (Intel Xeon).", "r²SCAN+rVV10 relaxation of a molecule in the DFT code, with the learned potential PET-MAD choosing the steps (11 atoms): 56 s on 8 vCPUs (Intel Xeon).", "r²SCAN+rVV10 single point of a molecule in the DFT code, with a search for lower electronic states (11 atoms): 103 s on 8 vCPUs (Intel Xeon).", "rev-vdW-DF2 single point of a molecule in the DFT code, with a search for lower electronic states (11 atoms): 14 s on 8 vCPUs (AMD EPYC).", "optB88-vdW single point of a molecule in the DFT code, with a search for lower electronic states (11 atoms): 13 s on 8 vCPUs (AMD EPYC)."]}